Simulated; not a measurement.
{"formula": "SnF2", "space_group": "P4_12_12", "property": "electric field gradients and quadrupole couplings", "method": {"name": "r²SCAN", "program": "dft", "known_error": "In our tests on 74 crystals, 83 quadrupole couplings of various elements lay typically 10% from the measured ones, and within 25% four times in five, though small ones can be far off."}, "notes": ["The gradients are for atoms at rest. Vzz is the tensor's principal value of largest size.", "Spin–orbit coupling is left out, which can move the gradients at and beside Sn. In our tests it moved some heavy elements' by next to nothing, and Bi's in Bi₂Se₃ by over half.", "The remaining notes are on the crystal's structure and ground state.", "A real form can lie above another if it is made at high pressure or temperature. DFT can also misrank two forms, as r²SCAN puts rutile above anatase, and hcp Co above bcc.", "The gap of a halide in r²SCAN is typically 25 to 35% too narrow, by our tests."], "values": {"sites": {"Sn": {"Vzz_1e21_V_per_m2": -22.1, "asymmetry": 0.17}, "F": {"Vzz_1e21_V_per_m2": 9.8, "asymmetry": 0.19, "Vzz_axis": "at 12° to its shortest bond (to Sn)"}}}, "structure": {"cell": {"a": 5.056, "c": 8.594}, "sites": [["Sn", "4a", 0.0024, 0.0024, 0], ["F", "8b", 0.1349, 0.2789, 0.6569]], "relaxed_in": "r²SCAN", "starting_structure": "a calculated one from the Materials Project"}, "ground_state": {"method": "r²SCAN", "program": "dft", "energy_above_hull_meV_per_atom": 8, "magnetic_order": "none"}, "notes_on_the_results": {"notes": ["By Löwdin's projections, F's p orbital along the axis of Vzz holds 1.76 electrons, and the two across it 1.93 each on average. These counts move charge from anions to cations, so they compare only between sites with like neighbours, and to about 0.03 electron. In our tests an imbalance of under 0.2 electron followed the gradient poorly.", "The remaining notes are on the crystal's structure and ground state.", "The crystal lies 8 meV per atom above another structure of this formula, one from our own calculations in space group Pbcn."]}, "run_times": {"this_property": ["r²SCAN single point with electric field gradients (12 atoms, 192 k-points): 11 s on 4 vCPUs (AMD EPYC).", "r²SCAN single point (12 atoms, 192 k-points): 16 s on 4 vCPUs (AMD EPYC).", "Together these used 1.8 vCPU-minutes."]}}